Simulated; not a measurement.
{"formula": "TiNb3Fe8", "space_group": "R3m", "property": "relaxed structure and formation energy", "method": {"name": "r²SCAN", "program": "dft", "known_error": "On magnetic metals in our tests, it missed measured formation enthalpies by 0.08 eV per atom and volumes by 2% on average. Its competing phases and elements may have used any of our builds. Put on one zero, their energies agreed within 0.13 meV per atom in nine of ten, but about one magnetic run in fifty ended in another state."}, "notes": ["A learned potential took the relaxation's first steps, and DFT finished it. No distortion of lower symmetry was looked for, except any that an order of spins or orbitals brings, so the crystal may be unstable against one.", "The hull is built from a list of measured and predicted phases of these elements, in the same method. Most of those were relaxed by a learned potential and then loosely by DFT, which in a few left the potential's cell as it was.", "In our tests the cohesive energies of 22 transition metals missed by 0.4 eV per atom on average, and a compound carries its elements' errors in proportion.", "The states at the Fermi level are averaged over about 0.1 eV.", "A label such as Nb1 counts that element's sites, in the structure's order.", "The formation energy is relative to ω-Ti (lower in r²SCAN than its usual form), bcc Nb and ferromagnetic bcc Fe.", "Our list of phases has no other structure of this formula, so none was compared.", "r²SCAN puts the magnetic metals Cr, Fe and Co too low in energy beside many of their compounds, so one that has been made can seem unstable, most of all where that element is among its competing phases. In our tests, the formation energies of CoSb, Co₂P, Zr₂Co, HfCo₂, FeGe, FeSi and Cr₃Si lay about 0.1 to 0.2 eV per atom above measured ones, but those of Pt's alloys with Cr or Fe (CrPt₃, FePt, FePt₃ and Fe₃Pt) lay about as far below.", "A non-collinear magnetic order, of which none was calculated, may be lower.", "r²SCAN can give a metal moments that are too large, or that the real one lacks, and can choose the wrong order."], "values": {"formation_energy_eV_per_atom": -0.064, "energy_above_hull_meV_per_atom": 10, "cohesive_energy_eV_per_atom": 5.17, "band_gap_eV": 0.0, "states_at_fermi_level_per_eV_per_atom": 0.88, "unenhanced_sommerfeld_coefficient_mJ_per_K2_per_mol_of_atoms": 2.07, "density_g_per_cm3": 7.9, "volume_Å3_per_atom": 13.55, "magnetic_order": "ferrimagnetic", "kind_of_order_is_decided_in_this_method": true, "net_moment_μB_per_formula_unit": 16.37, "dimensions_of_bonding": 3, "is_polar": true, "nearest_neighbours_Å": {"Fe–Fe": 2.42, "Nb–Fe": 2.84, "Ti–Fe": 2.84}, "neighbours": {"Ti": "12 Fe (9 at 2.84 and 3 at 2.85 Å) and 4 Nb (3 at 2.98 and 1 at 2.99 Å)", "Nb1": "12 Fe (3 at 2.85 and 9 at 2.86 Å), 3 Nb at 2.97 Å and 1 Ti at 2.99 Å", "Nb2": "12 Fe (3 at 2.85 and 9 at 2.86 Å) and 4 Nb (3 at 2.97 and 1 at 2.98 Å)", "Nb3": "12 Fe (6 at 2.84 and 6 at 2.85 Å), 1 Nb at 2.98 Å and 3 Ti at 2.98 Å", "Fe1": "6 Fe at 2.42 Å, 3 Ti at 2.85 Å and 3 Nb at 2.85 Å [icosahedron]", "Fe2": "6 Fe (3 at 2.44 and 3 at 2.45 Å) and 6 Nb at 2.85 Å [icosahedron]", "Fe3": "6 Fe (1 at 2.42, 4 at 2.43 and 1 at 2.44 Å), 5 Nb (2 at 2.84 and 3 at 2.86 Å) and 1 Ti at 2.84 Å [icosahedron]", "Fe4": "6 Fe (1 at 2.42, 4 at 2.43 and 1 at 2.45 Å), 2 Ti at 2.84 Å and 4 Nb (1 at 2.85 and 3 at 2.86 Å) [icosahedron]"}, "lowest_mixture_of_other_formulas": [{"formula": "Nb6Fe7", "space_group": "R-3m", "share_of_atoms": 0.424, "formation_energy_eV_per_atom": -0.033, "structure_is_from": "the Materials Project"}, {"formula": "NbFe5", "space_group": "F-43m", "share_of_atoms": 0.326, "formation_energy_eV_per_atom": -0.019, "structure_is_from": "Alexandria"}, {"formula": "TiFe2", "space_group": "Fd-3m", "share_of_atoms": 0.25, "formation_energy_eV_per_atom": -0.218, "structure_is_by_analogy": true}], "energy_above_that_mixture_meV_per_atom": 10}, "structure": {"cell": {"a": 4.86, "c": 23.848}, "sites": [["Ti", "3a", 0, 0, 0], ["Nb", "3a", 0, 0, 0.1254], ["Nb", "3a", 0, 0, 0.4997], ["Nb", "3a", 0, 0, 0.6245], ["Fe", "3a", 0, 0, 0.3124], ["Fe", "3a", 0, 0, 0.8125], ["Fe", "9b", 0.1663, 0.8337, 0.8964], ["Fe", "9b", 0.1667, 0.8333, 0.3951]], "relaxed_in": "r²SCAN", "before_relaxation": {"source": "a guess, made by putting other elements into another crystal's structure, and relaxing or resizing it with learned potentials", "space_group": "R3m", "cell": {"a": 4.861, "c": 23.813}, "sites": [["Ti", "3a", 0, 0, 0], ["Nb", "3a", 0, 0, 0.1246], ["Nb", "3a", 0, 0, 0.499], ["Nb", "3a", 0, 0, 0.6245], ["Fe", "3a", 0, 0, 0.3121], ["Fe", "3a", 0, 0, 0.8121], ["Fe", "9b", 0.1661, 0.8339, 0.8961], ["Fe", "9b", 0.1672, 0.8328, 0.3947]]}}, "notes_on_the_results": {"notes": ["The TiFe₂ in the mixture lies 7 meV per atom below a measured form, which is in space group P6_3/mmc (COD 1539904).", "The relaxed crystal is itself among the listed phases, one built by analogy with a form of TiTa₃Fe₈."]}, "run_times": {"relaxation_and_ground_state": ["The learned potential PET-OMat, first guess at the structure, which DFT may not use (12 atoms): 9 s on 4 vCPUs (AMD EPYC).", "r²SCAN single point (12 atoms, 64 k-points, spin-polarised): 45 s on 4 vCPUs (AMD EPYC).", "r²SCAN relaxation, 3 runs (spin-polarised): from 25 s (12 atoms, 256 k-points, 5 steps) to 40 s (12 atoms, 256 k-points, 6 steps) on 16 vCPUs (AMD EPYC), summing to 99 s.", "r²SCAN single point, 17 runs (12 atoms, 256 k-points, light settings): from 18 s to 64 s (spin-polarised) on 4 vCPUs (AMD EPYC), summing to 10 min.", "r²SCAN single point, 52 runs (spin-polarised): from 19 s (24 atoms, 128 k-points, light settings) to 1.9 min (12 atoms, 256 k-points, light settings) on 16 vCPUs (AMD EPYC), summing to 31 min.", "r²SCAN single point with band energies (12 atoms, 784 k-points, bands at 154 k-points, spin-polarised): 48 s on 16 vCPUs (AMD EPYC).", "Together these used 9.6 vCPU-hours."]}}